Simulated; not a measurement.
{"formula": "Rb3YU2S6", "space_group": "C2/m", "property": "band gap", "method": {"name": "HSE06, without phonons or spin–orbit coupling", "program": "dft", "known_error": "We have no test on such magnets, and in our tests on four magnetic dioxides of actinides HSE06 missed the measured gap by 0.3 eV on average."}, "notes": ["The least direct gap is taken within one spin.", "HSE06's band edges were sought on its k-mesh, at points where the ground state's bands lie at or near their edges, and where its own levels pointed to a narrower gap. So a place that symmetry doesn't fix is usually taken from those bands, and is only rough.", "HSE06 with spin–orbit coupling isn't set up here for magnets.", "Spin–orbit coupling, which is left out, splits a partly filled f shell, and may change this gap markedly.", "Coordinates of k are in the reciprocal axes of the conventional cell.", "The remaining notes are on the crystal's structure and ground state.", "A partly filled 5f shell has several states in r²SCAN, and a calculation can end in one that is up to 0.1 eV per atom above the lowest, with another gap and another ranking of the magnetic orders.", "The ground state's moments on uranium are the spins alone, without the orbital moments that spin–orbit coupling brings. The real moments on uranium, and their order, may be quite different, or they may vanish.", "r²SCAN puts the filled 5f levels of uranium too high and the empty ones too low, which can close a gap, and then makes its magnetic order unreliable.", "r²SCAN+rVV10 can give a metal moments that are too large, or that the real one lacks, and can choose the wrong order."], "caution": "The crystal's structure or ground state is in some doubt; see the notes after the results.", "values": {"band_gap_eV": 0.72, "gap_type": "indirect, but nearly direct", "valence_top_at": "near k = (0.22, 0.99, 0.22)", "conduction_bottom_at": "zone-boundary point k = (0, 1, 0)", "least_direct_gap_eV": 0.73, "least_direct_gap_at": "zone-boundary point k = (0, 1, 0)", "band_gap_with_spin_orbit_eV": null}, "structure": {"cell": {"a": 7.144, "b": 12.386, "c": 7.98, "beta": 107.43}, "sites": [["Rb", "2a", 0, 0, 0], ["Rb", "4g", 0, 0.333, 0], ["Y", "2d", 0, 0.5, 0.5], ["U", "4h", 0, 0.1671, 0.5], ["S", "4i", 0.2375, 0, 0.6965], ["S", "8j", 0.2293, 0.3364, 0.6967]], "relaxed_in": "r²SCAN+rVV10", "starting_structure": "a calculated one from the Alexandria database"}, "ground_state": {"method": "r²SCAN+rVV10", "program": "dft", "energy_above_hull_meV_per_atom": null, "band_gap_eV": 0.0, "band_gap_with_spin_orbit_eV": 0.0, "magnetic_order": "ferromagnetic", "kind_of_order_is_decided_in_this_method": false}, "notes_on_the_results": {"notes": ["Both edges belong to the majority spin.", "The structure was relaxed as a metal's, since r²SCAN+rVV10 leaves it no gap.", "The remaining notes are on the crystal's structure and ground state.", "The magnetic order is undecided, since the lowest states are too close to rank with confidence.", "The ground state's bands, in r²SCAN+rVV10, touch or overlap only slightly, and that functional can close a real gap."]}, "run_times": {"this_property": ["HSE06 single point with band energies, 2 runs (12 atoms, 48 k-points, bands at 5 k-points, spin-polarised): 37 to 39 min each on 16 vCPUs (Intel Xeon).", "HSE06 single point with band energies (12 atoms, 48 k-points, bands at 5 k-points, spin-polarised): 6.2 min on 32 vCPUs (Intel Xeon).", "PBEsol+U single point, with its SCF unconverged (12 atoms, 8 k-points, spin-polarised): 58 s on 4 vCPUs (Intel Xeon).", "PBEsol+U single point, 2 runs (12 atoms, 8 k-points, spin-polarised): 19 s to 3.4 min each on 4 vCPUs (Intel Xeon).", "PBEsol+U search for the lowest filling of the orbitals (12 atoms, 8 k-points, spin-polarised, light settings): 2.7 min on 4 vCPUs (Intel Xeon).", "Together these used 24 vCPU-hours."]}}